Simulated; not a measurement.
{"formula": "Li4InSbO6", "space_group": "C2", "property": "band gap", "method": {"name": "HSE06, without phonons or spin–orbit coupling, but for the values that name the coupling", "program": "dft", "known_error": "In our tests on crystals other than halides to which it gave 4 to 6 eV, HSE06 missed 14 measured band gaps by 0.4 eV on average, nearly always too narrow, and 28 edges of absorption by as much, either way."}, "notes": ["The change that spin–orbit coupling makes to the gap is from HSE06 made self-consistent with it.", "Coordinates of k are in the reciprocal axes of the conventional cell."], "structure": {"cell": {"a": 5.321, "b": 9.222, "c": 5.211, "beta": 109.87}, "sites": [["Li", "2a", 0, 0, 0], ["Li", "2a", 0, 0.3188, 0], ["Li", "2a", 0, 0.6411, 0], ["Li", "2b", 0, 0.155, 0.5], ["In", "2b", 0, 0.8214, 0.5], ["Sb", "2b", 0, 0.4877, 0.5], ["O", "4c", 0.2311, 0.4871, 0.2689], ["O", "4c", 0.2274, 0.6432, 0.7382], ["O", "4c", 0.2345, 0.3362, 0.7363]], "relaxed_in": "r²SCAN", "starting_structure": "a calculated one from the Open Quantum Materials Database"}, "values": {"band_gap_eV": 4.85, "gap_type": "indirect", "valence_top_at": "zone-boundary point k = (0, 1, 0)", "conduction_bottom_at": "Γ", "least_direct_gap_eV": 5.05, "least_direct_gap_at": "Γ", "band_gap_with_spin_orbit_eV": 4.85, "least_direct_gap_with_spin_orbit_eV": 5.05}, "ground_state": {"method": "r²SCAN", "program": "dft", "energy_above_hull_meV_per_atom": 0, "band_gap_eV": 3.83, "band_gap_with_spin_orbit_eV": 3.83, "magnetic_order": "none"}, "run_times": {"this_property": ["HSE06 single point with band energies, 2 runs (12 atoms, 36 k-points): 22 s (bands at 1 k-point) and 27 s (bands at 4 k-points) on 16 vCPUs (Intel Xeon).", "HSE06+SOC single point with band energies (12 atoms, 36 k-points, bands at 1 k-point): 2.7 min on 16 vCPUs (Intel Xeon).", "Together these used 57 vCPU-minutes."]}}